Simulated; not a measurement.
{"formula": "K", "space_group": "Im-3m", "property": "the elastic constants, and the bulk, shear and Young's moduli", "method": {"name": "small strains, starting from the crystal as relaxed in revPBE+D3", "program": "our DFT code", "run_in": "revPBE+D3", "as_run": ["Our DFT code strained the relaxed crystal, in revPBE+D3."], "in_general": "The cell is strained slightly along each independent direction, its atoms are relaxed, and the elastic constants are read from the stresses, in the ground state's own method and magnetic order. The moduli are Hill's means for a dense polycrystal at 0 K. They say how a perfect crystal gives at first, and nothing of when it yields or breaks. Our DFT code, VASP or ABINIT gives the forces and stresses, and our own scripts fit the constants to them. Outside our DFT code they also relax the atoms, and they correct VASP's stress for its cutoff."}, "notes": ["Our DFT code strained the relaxed crystal, in revPBE+D3."], "caution": "Some of these results are doubtful; see the notes after them.", "structure": {"cell": {"a": 5.213}, "sites": [["K", "2a", 0, 0, 0]], "relaxed_in": "revPBE+D3", "starting_structure": "a measured one from the Crystallography Open Database"}, "values": {"bulk_modulus_in_GPa": 4, "shear_modulus_in_GPa": 2, "Young's_modulus_in_GPa": 4}, "notes_on_the_results": {"notes": ["Elastic constants in GPa (atoms relaxed under strains of about 2%): C₁₁ = 4.7, C₁₂ = 3.6, C₄₄ = 3.1.", "A polycrystal, by Hill's mean: bulk modulus 4.0 GPa, shear modulus 1.6 GPa, Young's modulus 4.2 GPa, Poisson's ratio 0.33. The crystal is so anisotropic that the mean is only a rough guide, since Reuss's and Voigt's bounds put the shear modulus between 1.1 and 2.1 GPa."]}, "run_times": {"this_calculation": ["Our DFT code, revPBE+D3 relaxation in a fixed cell for the elastic constants, 2 runs (1 atom, 18×18×18 k-mesh, 1 step): 5 s each on 4 vCPUs (AMD EPYC)."]}}